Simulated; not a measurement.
{"formula": "Tl2AlF5", "space_group": "Cmcm", "property": "Raman spectrum", "method": {"name": "harmonic modes at Γ, from force constants, Born charges and Raman tensors by perturbation theory in r²SCAN, with Placzek's formula for a powder's areas at 532 nm and 300 K, off resonance", "program": "The DFT code, with our own scripts for the modes, their symmetries and their areas", "known_error": "In our tests on 40 insulators, half of 110 measured Raman lines were met within 1.4%, and nine in ten within 7%; the line of largest area was the one that is measured strongest in 8 of 10 crystals (whose spectra we took from memory), and no efficiency was set against a measured one."}, "notes": ["Strongest means of largest area. Widths aren't calculated, and a narrow line may stand taller.", "A mode whose frequency is imaginary or zero has no Raman strength.", "Only a few kinds of bond are examined in naming a mode's motion, so it may also stretch others.", "Wavevectors q are in the reciprocal axes of the conventional cell.", "The vibrations are calculated without spin–orbit coupling, which can shift them with such heavy atoms.", "The remaining notes are on the crystal's structure and ground state.", "Without spin–orbit coupling, the gap in r²SCAN of a halide of Tl or Pb is typically about 10% too narrow.", "With spin–orbit coupling a gap in r²SCAN is usually too narrow, so it needn't be nearer the real one than the gap without."], "caution": "Some of these results are doubtful; see the notes after them.", "structure": {"cell": {"a": 8.831, "b": 8.831, "c": 7.456}, "sites": [["Tl", "8g", 0.2494, 0.252, 0.25], ["Al", "4a", 0, 0, 0], ["F", "4c", 0, 0.0042, 0.25], ["F", "8e", 0.203, 0, 0], ["F", "8f", 0, 0.203, 0.5048]], "relaxed_in": "r²SCAN", "starting_structure": "a measured one from the Crystallography Open Database"}, "values": {"lines_allowed_by_symmetry": 21, "strongest_line_cm-1": 510, "strongest_line_percent_of_area": 63, "strongest_line_efficiency_1e-9_per_cm_per_sr": 17, "total_efficiency_1e-9_per_cm_per_sr": 26, "lines": [{"frequency_cm-1": 0, "symmetry": "B1g", "area_percent_of_strongest": null, "kinetic_energy_and_motion": "Tl 66%, F 34%"}, {"frequency_cm-1": 6, "symmetry": "Ag", "area_percent_of_strongest": null, "kinetic_energy_and_motion": "Tl 69%, F 31%"}, {"frequency_cm-1": 34, "symmetry": "B1g", "area_percent_of_strongest": null, "kinetic_energy_and_motion": "Tl 61%, F 39%"}, {"frequency_cm-1": 35, "symmetry": "Ag", "area_percent_of_strongest": null, "kinetic_energy_and_motion": "Tl 60%, F 40%"}, {"frequency_cm-1": 51, "symmetry": "B1g", "area_percent_of_strongest": "<1", "kinetic_energy_and_motion": "Tl 73%, F 27%"}, {"frequency_cm-1": 52, "symmetry": "Ag", "area_percent_of_strongest": "<1", "kinetic_energy_and_motion": "Tl 71%, F 29%"}, {"frequency_cm-1": 58, "symmetry": "B2g", "area_percent_of_strongest": "<1", "kinetic_energy_and_motion": "Tl 100%"}, {"frequency_cm-1": 78, "symmetry": "B3g", "area_percent_of_strongest": "<1", "kinetic_energy_and_motion": "Tl 100%"}, {"frequency_cm-1": 97, "symmetry": "B2g", "area_percent_of_strongest": "<1", "kinetic_energy_and_motion": "F 100%"}, {"frequency_cm-1": 108, "symmetry": "B1g", "area_percent_of_strongest": "<1", "kinetic_energy_and_motion": "F 100%"}, {"frequency_cm-1": 217, "symmetry": "B3g", "area_percent_of_strongest": 1, "kinetic_energy_and_motion": "F 100%"}, {"frequency_cm-1": 217, "symmetry": "B2g", "area_percent_of_strongest": 1, "kinetic_energy_and_motion": "F 100%"}, {"frequency_cm-1": 301, "symmetry": "B2g", "area_percent_of_strongest": "<1", "kinetic_energy_and_motion": "F 100%"}, {"frequency_cm-1": 312, "symmetry": "B1g", "area_percent_of_strongest": "<1", "kinetic_energy_and_motion": "F 100%"}, {"frequency_cm-1": 312, "symmetry": "Ag", "area_percent_of_strongest": "<1", "kinetic_energy_and_motion": "F 100%"}, {"frequency_cm-1": 355, "symmetry": "B1g", "area_percent_of_strongest": "<1", "kinetic_energy_and_motion": "F 100%"}, {"frequency_cm-1": 383, "symmetry": "B3g", "area_percent_of_strongest": "<1", "kinetic_energy_and_motion": "F 100%; stretches Al–F"}, {"frequency_cm-1": 387, "symmetry": "Ag", "area_percent_of_strongest": 55, "kinetic_energy_and_motion": "F 100%; stretches Al–F"}, {"frequency_cm-1": 403, "symmetry": "B3g", "area_percent_of_strongest": "<1", "kinetic_energy_and_motion": "F 100%; stretches Al–F"}, {"frequency_cm-1": 510, "symmetry": "Ag", "area_percent_of_strongest": 100, "kinetic_energy_and_motion": "F 100%; stretches Al–F"}, {"frequency_cm-1": 578, "symmetry": "B3g", "area_percent_of_strongest": "<1", "kinetic_energy_and_motion": "F 100%; stretches Al–F"}], "optical_modes_by_where_symmetry_allows_them": {"Raman": "6Ag + 6B1g + 4B2g + 5B3g", "infrared": "7B1u + 8B2u + 5B3u", "neither Raman nor infrared": "4Au"}, "mean_electronic_permittivity": 2.64}, "ground_state": {"method": "r²SCAN", "program": "dft", "energy_above_hull_meV_per_atom": 12, "magnetic_order": "none"}, "notes_on_the_results": {"notes": ["Its lines under 50 cm⁻¹ aren't counted among the strongest, in the shares or in the efficiencies. They lie close to the laser's own line, and their areas go nearly as the inverse square of an unsure frequency. As calculated, and in percent of the strongest line above 50 cm⁻¹, those areas are 56 at 6, under 1 at 34 and under 1 at 35 cm⁻¹.", "In the vibration at 510 cm⁻¹, with the largest move of an atom taken as 0.1 Å, the first-order changes of length include 0.00 to +0.10 Å for Al–F (1.79 to 1.86 Å long, and changing most at 1.79).", "For the three strongest lines above 50 cm⁻¹, the sites with at least 15% of the kinetic energy are: F3 (50%) and F2 (50%) in the Ag line at 510 cm⁻¹; F2 (50%) and F3 (50%) in the Ag line at 387 cm⁻¹; F2 (100%) in the B2g line at 217 cm⁻¹. An element's sites are numbered in the structure's order.", "The lowest frequency is too near zero to tell whether the crystal would distort, since for such a vibration a real one under 20 cm⁻¹ can't be told from an imaginary one.", "Its harmonic spectrum, by frozen waves, leaves it unsettled whether any mode is imaginary. The lowest came out at 7i cm⁻¹ at the zone-boundary point q = (1, 0, 0).", "The remaining notes are on the crystal's structure and ground state.", "The crystal's relaxation moved far from the starting structure.", "Its volume ends 6% smaller and its cell's b ends 12% shorter than in the measured structure from which it began, which is beyond the usual error.", "The crystal's structure is within 0.1 Å of space group P4/mmm."]}, "run_times": {"this_property": ["r²SCAN DFPT Γ-point phonons, permittivity and Born charges with their ground state (16 atoms, 32 k-points, further k-points of its own for the field's response): 32 s on 16 vCPUs (AMD EPYC).", "r²SCAN DFPT Raman tensors and χ⁽²⁾ with their ground state (16 atoms, 3×3×3 k-mesh, 4×4×4 k-mesh for the density and further k-points of its own for the field's response): 2.1 min on 16 vCPUs (Intel Xeon).", "Together these used 42 vCPU-minutes."]}}